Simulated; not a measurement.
{"formula": "BaTiO3", "space_group": "Pm-3m", "property": "quasiparticle band gap", "method": {"name": "G₀W₀ from r²SCAN with the DFT code's correction for the incomplete basis, without phonons or spin–orbit coupling, but for the values that name the coupling", "program": "The DFT code, with the basis correction from", "known_error": "In our tests on 28 compounds of Ti, V or Cr, G₀W₀ from r²SCAN with the basis correction and the self-energy's diagonal alone missed 9 measured band gaps by 0.3 eV on average (by 6% in the median) and by 0.9 at worst, and was too wide in 7 and too narrow in 2. It lay from 0.27 eV below to 2.61 eV above the 19 measured optical gaps, which excitons can lower, and differed from them by 32% in the median. Spin–orbit coupling was included in 24 of those tests."}, "notes": ["For the gap with spin–orbit coupling, each band edge is moved as the coupling moves it in r²SCAN.", "Excitons absorb light below this gap: by some tens of meV in a covalent semiconductor, by up to several tenths of an eV in an oxide, and by 1 to 4 eV where molecular ions or separate groups, such as NO₂⁻ or VO₄³⁻, hold them.", "The remaining notes are on the crystal's structure and ground state.", "A measured crystal that otherwise matches it is reported with a distortion to a lower symmetry, which the calculated one lacks.", "The crystal lies 9 meV per atom above another structure of this formula, a measured one (COD 9016624) in space group R3m.", "A real form can lie above another if it is made at high pressure or temperature. DFT can also misrank two forms, as r²SCAN puts rutile above anatase, and hcp Co above bcc."], "values": {"band_gap_eV": 3.17, "gap_type": "indirect", "valence_top_at": "R", "conduction_bottom_at": "Γ", "least_direct_gap_eV": 3.33, "least_direct_gap_at": "Γ", "numerical_error_eV": 0.25, "quasiparticle_weight_at_valence_top": 0.73, "quasiparticle_weight_at_conduction_bottom": 0.74, "gap_between_the_same_states_in_r²SCAN_eV": 2.17, "gap_between_the_same_states_with_bare_exchange_eV": 14.3, "band_gap_with_spin_orbit_eV": 3.16, "least_direct_gap_with_spin_orbit_eV": 3.27}, "measured": ["The measured band gap is 3.2 eV, at an unstated temperature, on a bulk sample, for the crystal whose published structure has space group P4mm (quoted by Rault et al., arXiv:1302.4603, 2013).", "A measured gap includes the effects of vibrations and of spin–orbit coupling, which usually narrow it, and an optical one is lower again by the exciton's binding. Where the gap is indirect, a value that isn't said to be direct or indirect may be the lowest direct gap.", "Measured: band gap 3.41 eV (thermal gap from high-temperature equilibrium conductivity (above 600 C), conductivity minimum vs PO2)."], "structure": {"cell": {"a": 3.994}, "sites": [["Ba", "1a", 0, 0, 0], ["Ti", "1b", 0.5, 0.5, 0.5], ["O", "3c", 0, 0.5, 0.5]], "relaxed_in": "r²SCAN", "starting_structure": "a calculated one from the Materials Project"}, "ground_state": {"method": "r²SCAN", "program": "dft", "energy_above_hull_meV_per_atom": 9, "band_gap_eV": 2.17, "magnetic_order": "none"}, "notes_on_the_results": {"notes": ["On 128 k-points, with the screening and the empty bands cut off at 100 eV, G₀W₀'s gap is an unconverged 3.19 eV between the final edge states. Extrapolating the mesh, from 32 and 128 points, changes that by +0.02 eV. The DFT code's own correction for the incomplete basis, taken from two further runs on that finer mesh, one without it and one with it and with the program's own choice of bands and screening cutoff, changes it by −0.04 eV. The numerical error is about ±0.25 eV, mostly from the basis. The basis's share of that error isn't measured for this crystal, but is taken as 40% of the correction, and at least 0.25 eV.", "The compact d levels of Ti converge very slowly with the basis in GW, so where they form a band edge, the gap rests on the DFT code's correction for that basis, and may be off by a few tenths of an eV. Its accuracy isn't established for Ti, where the error may be larger.", "Spin–orbit coupling changes r²SCAN's gap by under 0.02 eV.", "As is usual, this G₀W₀ takes only the self-energy's diagonal, and linearises the quasiparticle equation. The weights Z are from the runs without the basis correction.", "The DFT code gives the quasiparticle levels and their correction for the basis, and our own scripts extrapolate them in k-points and interpolate them onto a denser mesh of k-points."]}, "run_times": {"this_property": ["G₀W₀@r²SCAN quasiparticle energies with their ground state, 2 runs (5 atoms, 165 bands, 100 eV screening cutoff): 9 s (32 k-points) and 53 s (128 k-points) on 4 vCPUs (AMD EPYC).", "r²SCAN single point with band energies (5 atoms, 128 k-points, bands at 8 k-points): 1 s on 4 vCPUs (AMD EPYC).", "G₀W₀@r²SCAN quasiparticle energies without the basis correction, with their ground state (5 atoms, 128 k-points, 165 bands, 100 eV screening cutoff): 18 s on 4 vCPUs (Intel Xeon).", "G₀W₀@r²SCAN quasiparticle energies with the basis correction, with their ground state (5 atoms, 128 k-points, 126 bands, 100 eV screening cutoff): 19 s on 4 vCPUs (Intel Xeon).", "r²SCAN+SOC single point with band energies (5 atoms, 128 k-points, with a search for the band edges): 20 s on 4 vCPUs (AMD EPYC).", "Together these used 8.0 vCPU-minutes."]}}